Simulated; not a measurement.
{"formula": "Zr2Pd2GaSb", "space_group": "I-42d", "property": "relaxed structure and formation energy", "method": {"name": "r²SCAN", "program": "dft", "known_error": "On alloys and other crystals with few anions or none in our tests, it missed measured formation enthalpies by 0.05 eV per atom and volumes by 1.5% on average. Its competing phases and elements may have used one too. Put on one zero, their energies agreed within 0.13 meV per atom in nine of ten, but about one magnetic run in fifty ended in another state."}, "notes": ["A learned potential took the relaxation's first steps, and DFT finished it. No distortion of lower symmetry was looked for, except any that an order of spins or orbitals brings, so the crystal may be unstable against one.", "The values with spin–orbit coupling rest on a further run, with no atom moved. All the others leave it out.", "The hull is built from a list of measured and predicted phases of these elements, in the same method. Most of those were relaxed by a learned potential and then loosely by DFT, which in a few left the potential's cell as it was.", "In our tests the cohesive energies of 22 transition metals missed by 0.4 eV per atom on average, and a compound carries its elements' errors in proportion.", "In an intermetallic compound, boride, carbide or silicide of a transition metal, the gap in r²SCAN can be too wide as well as too narrow."], "caution": "Some of these results are doubtful; see the notes after them.", "values": {"formation_energy_eV_per_atom": -0.855, "energy_above_hull_meV_per_atom": 0, "cohesive_energy_eV_per_atom": 5.02, "band_gap_eV": 0.65, "gap_is_direct": true, "least_direct_gap_eV": 0.65, "density_g_per_cm3": 7.94, "volume_Å3_per_atom": 20.46, "magnetic_order": "none", "formation_energy_with_spin_orbit_eV_per_atom": -0.854, "band_gap_with_spin_orbit_eV": 0.62, "least_direct_gap_with_spin_orbit_eV": 0.62, "dimensions_of_bonding": 3, "is_polar": false, "nearest_neighbours_Å": {"Zr–Pd": 2.65, "Pd–Ga": 2.7, "Pd–Sb": 2.73}, "neighbours": {"Zr": "4 Pd (2 at 2.65 and 2 at 2.77 Å), 3 Ga (1 at 3.05 and 2 at 3.13 Å) and 3 Sb (2 at 3.13 and 1 at 3.20 Å)", "Pd": "4 Zr (2 at 2.65 and 2 at 2.77 Å), 2 Ga at 2.70 Å and 2 Sb at 2.73 Å", "Ga": "4 Pd at 2.70 Å and 6 Zr (2 at 3.05 and 4 at 3.13 Å)", "Sb": "4 Pd at 2.73 Å and 6 Zr (4 at 3.13 and 2 at 3.20 Å)"}, "lowest_mixture_of_other_formulas": [{"formula": "ZrPdGa", "space_group": "P2_1/m", "share_of_atoms": 0.46, "formation_energy_eV_per_atom": -0.814, "structure_is_by_analogy": true}, {"formula": "Zr3Pd4Sb4", "space_group": "I-42m", "share_of_atoms": 0.347, "formation_energy_eV_per_atom": -0.832, "structure_is_from": "OQMD"}, {"formula": "Zr5GaSb3", "space_group": "P6_3/mcm", "share_of_atoms": 0.122, "formation_energy_eV_per_atom": -0.873, "structure_is_by_analogy": true}, {"formula": "ZrPd3", "space_group": "P6_3/mmc", "share_of_atoms": 0.072, "formation_energy_eV_per_atom": -0.847, "structure_is_from": "the Materials Project"}], "energy_above_that_mixture_meV_per_atom": -25}, "structure": {"cell": {"a": 6.266, "c": 12.507}, "sites": [["Zr", "8c", 0, 0, 0.2441], ["Pd", "8d", 0.246, 0.25, 0.125], ["Ga", "4a", 0, 0, 0], ["Sb", "4b", 0, 0, 0.5]], "relaxed_in": "r²SCAN", "before_relaxation": {"source": "a calculated one from the Open Quantum Materials Database", "space_group": "I-42d", "cell": {"a": 6.304, "c": 12.593}, "sites": [["Zr", "8c", 0, 0, 0.2446], ["Pd", "8d", 0.2464, 0.25, 0.125], ["Ga", "4a", 0, 0, 0], ["Sb", "4b", 0, 0, 0.5]]}}, "notes_on_the_results": {"notes": ["With a gap as narrow as this crystal's, r²SCAN can put the wrong valley lowest, as it does in Ge.", "The formation energy is relative to ω-Zr (lower in r²SCAN than its usual form), fcc Pd (ferromagnetic in r²SCAN, unlike the real metal; the moments lower it by about 10 meV per atom), α-Ga and rhombohedral Sb.", "Another structure of this formula, one from our own calculations in space group R3m, lies 2 meV per atom below the crystal, which counts as a tie, and has nearly the same volume.", "No moments survive from a start with parallel spins.", "The band gap is direct, at Γ."]}, "run_times": {"relaxation_and_ground_state": ["The learned potential PET-MAD, first guess at the structure, which DFT may not use (12 atoms): 13 s on 4 vCPUs (AMD EPYC).", "r²SCAN single point, 4 runs (12 atoms): from 14 s (75 k-points) to 23 s (36 k-points, spin-polarised) on 4 vCPUs (AMD EPYC), summing to 75 s.", "r²SCAN relaxation (12 atoms, 75 k-points, 5 steps): 28 s on 4 vCPUs (AMD EPYC).", "r²SCAN single point with band energies, 4 runs (12 atoms, 5×5×5 k-mesh): from 21 s (bands at 10 k-points) to 36 s (bands at 61 k-points) on 4 vCPUs (AMD EPYC), summing to 1.8 min.", "r²SCAN+SOC single point with band energies (12 atoms, 75 k-points, bands at 9 k-points): 22 s on 16 vCPUs (AMD EPYC).", "Together these used 21 vCPU-minutes."]}}